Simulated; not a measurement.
{"formula": "Y13Sc3", "space_group": "Amm2", "property": "magnetic ground state among collinear orders", "method": {"name": "r²SCAN", "program": "dft", "known_error": "On metals with no moment on V to Ni or in an f shell in our tests, it told rightly whether a magnet has a net moment or is an antiferromagnet in 4 of 7, gave moments to 7 of 18 that have no magnetic order, and made weak magnets' moments several times too large. Its competing phases and elements may have used any of our builds. Put on one zero, their energies agreed within 0.13 meV per atom in nine of ten, but about one magnetic run in fifty ended in another state."}, "notes": ["The moments are spins alone, and a site's is that within a sphere whose radius is about 0.4 of its atom's shortest bond.", "A label such as Y1 counts that element's sites, in the structure's order.", "r²SCAN can give a metal moments that are too large, or that the real one lacks, and can choose the wrong order."], "caution": "Some of these results are doubtful; see the notes after them.", "values": {"magnetic_order": "ferromagnetic", "kind_of_order_is_decided_in_this_method": true, "net_moment_μB_per_formula_unit": 10.9, "magnetisation_T": 0.25, "site_moments_μB": {"Y1": 0.36, "Y2": 0.34, "Y3": 0.38, "Y4": 0.42, "Y5": 0.36, "Y6": 0.37, "Y7": 0.35, "Sc1": 0.54, "Sc2": 0.54}, "spin_polarisation_at_fermi_level_percent": -2, "list_of_orders": [{"order": "parallel spins", "energy_meV_per_magnetic_atom": 0}, {"order": "spins opposed in none of the Sc1–Sc2 pairs at 3.45 Å, all of the Y3–Y7 pairs at 3.59 Å and all of the Y1–Y2 pairs at 5.78 Å (0.2 μB on only 69% of the Y)", "energy_meV_per_magnetic_atom": 10.2}, {"order": "spins opposed in none of the Sc1–Sc2 pairs at 3.45 Å, none of the Y1–Y5 pairs at 3.48 Å, all of the Y4–Y6 pairs at 3.57 Å and all of the Y1–Y2 pairs at 5.78 Å (0.2 μB on only 69% of the Y)", "energy_meV_per_magnetic_atom": 10.4}, {"order": "spins opposed in all of the Sc1–Sc2 pairs at 3.45 Å, none of the Y1–Y5 pairs at 3.48 Å, none of the Y4–Y6 pairs at 3.57 Å and none of the Y1–Y2 pairs at 5.78 Å (0.3 μB on only 69% of the Y and 0.4 μB on Sc)", "energy_meV_per_magnetic_atom": 14.3}]}, "structure": {"cell": {"a": 7.168, "b": 11.552, "c": 12.378}, "sites": [["Y", "2a", 0, 0, 0], ["Y", "2a", 0, 0, 0.4947], ["Y", "2b", 0.5, 0, 0.0012], ["Y", "4c", 0.2505, 0, 0.7439], ["Y", "4d", 0, 0.2417, 0.168], ["Y", "4e", 0.5, 0.2465, 0.1642], ["Y", "8f", 0.2529, 0.2461, 0.4146], ["Sc", "2b", 0.5, 0, 0.493], ["Sc", "4c", 0.2558, 0, 0.2524]], "relaxed_in": "r²SCAN", "starting_structure": "a calculated one from the Alexandria database"}, "ground_state": {"method": "r²SCAN", "program": "dft", "energy_above_hull_meV_per_atom": 27}, "notes_on_the_results": {"notes": ["By their coarse meshes of k-points, the list's energies can be several meV off.", "The polarisation is averaged over about 0.1 eV, and is negative since it favours the minority spin.", "This is the lowest state found from 48 collinear starts. The list's distances and energies, per Y or Sc atom, are from rougher runs with fewer k-points, on the structure relaxed from parallel spins. With the two compared states relaxed and with the full k-points, the best other state (spins opposed in none of the Sc1–Sc2 pairs at 3.45 Å and all of Y1–Y2 at 5.78 Å) lies 9.6 meV per Y or Sc atom higher. The list leaves out further states, from +11.2 up."]}}